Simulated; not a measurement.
{"step": "cyclo[C(CH3)(SiCl)CHCHCHCH]* → (MeCp)* + SiCl*", "abbreviations": {"MeCp": "methylcyclopentadienyl, C6H7"}, "face": "HfSi(210)", "about": "Part of a network of reactions for the thermal atomic layer deposition of HfSi on itself. The slab was cut from the crystal at rev-vdW-DF2's lattice (a = 6.878, b = 3.778, c = 5.234 Å), and is 6.0 Å thick, with its lowest 42% of atoms held and Si outermost. In rev-vdW-DF2 it had the lowest surface energy of 39 endings of 9 low-index faces that aren't polar, each in its smallest cell, at chemical potentials midway between those of the film's equilibria with its two neighbouring solids. In rev-vdW-DF2's tests of this slab with Cl, CO and an adatom, a finer k-mesh than the energies' moved an energy of adsorption by up to 0.004 eV (0.2%), a wider cell (where the site was the same) by 0.009 eV (0.5%), and more held layers by 0.07 eV (4.1%), where the percentages are of those energies' mean size.", "method": "Plane-wave PAW DFT in our DFT code. rev-vdW-DF2 made the structures and vibrations, from starts that learned potentials proposed, and r²SCAN+rVV10, optB88-vdW and RPBE are single points on those structures. optB88-vdW is close kin to rev-vdW-DF2, so their agreement shows little, and RPBE has no dispersion, so it binds large fragments too weakly. A star marks what is adsorbed. Each fragment is alone in its cell on a clean face, where a film that grows is crowded and rough. Energies are electronic, with no zero-point energy unless they say so. The slab is Hf24Si24, with its lowest 20 atoms held, in a cell of 1.07 nm² by 25 Å, with a dipole correction. Its k-mesh is 2×2 shifted for structures and 3×3 for energies, which are extrapolated from a Gaussian smearing of 0.2 eV. Each energy had a search for lower electronic states. rev-vdW-DF2's also tested for a magnet, and the other methods have spin only where it found one. Wavenumbers are with the slab held still, so by the reduced mass the stretch of a bond to one of its atoms is too low, by up to about half where that atom is much the lighter. Reactants and products are each at their lowest found, and apart, from runs that aren't among those timed here. Atoms count as bonded within 1.22 times the sum of their covalent radii plus 0.1 Å, and hollows of different stacking aren't told apart.", "search": "The learned potential PET-MAD began 18 scans and 40 guesses with the bonds half made, and refined the lowest, which it also tried at 24 other places. Another learned potential climbed from 32 copies of the lowest tops. DFT tried 2 of the lowest paths, and a lower one may exist. Moves between sites and conformers are taken to be faster than the step. One calculator jumped between all these structures, which is the likely cause of any warning on its trajectory's energy.", "known_errors": ["Against 15 barriers of small molecules on Ru, Rh, Ir and NiAl, derived from measurements (three are those of functionals that match molecular beams, one of them RPBE), the mean absolute error was 0.41 eV (46% of the mean size) in rev-vdW-DF2, 0.50 (55%) in r²SCAN+rVV10, 0.35 (39%) in optB88-vdW and 0.16 (18%) in RPBE. On average rev-vdW-DF2 put the 7 from the gas 0.56 eV (77%) too low, the 5 splittings on the surface 0.29 eV (31%) too low and the 3 recombinations 0.28 eV (22%) too high. In rev-vdW-DF2, 29 differences between them of over 0.2 eV (0.87 on average) were 58% off, and 86% had the right sign. So rev-vdW-DF2 missed our pass mark (0.2 eV and 25%, with differences under 50% off and 85% right in sign). RPBE met it. Trends between faces are barely tested. No measured case had a halogen, a precursor or a large ligand, or was on Mo or a silicide.", "A random 162 steps were searched again on PET-MAD alone, about three times as hard and from another seed. In rev-vdW-DF2 its top was over 0.1 eV lower (about 14% of a typical barrier) in 24, and that much higher in 11. Only 10 of the lower ones were converged saddles that lead to the products, and those were at most 0.5 eV lower.", "As a test of the program alone, VASP made r²SCAN+rVV10 single points on the same structures for 1099 steps of smaller fragments without spin. Its barriers differed from our DFT code's by a mean 0.004 eV (0.6% of their mean size), and by at most 0.03."], "outcome": "The top is a saddle that was converged on DFT's forces, with a negative curvature along its mode. DFT relaxations from its two sides gave the structures before and after it. Those could stop at 0.05 eV/Å, so either may be a shelf and no true minimum.", "top_above_the_reactants_eV": {"rev-vdW-DF2": 0.64, "r²SCAN+rVV10": 0.77, "optB88-vdW": 0.62, "RPBE": 0.63, "range": "0.15 eV, 23% of their mean size (0.15 eV without RPBE)"}, "reaction_energy_eV": {"rev-vdW-DF2": -0.42, "r²SCAN+rVV10": -0.3, "optB88-vdW": -0.42, "RPBE": -0.31, "range": "0.12 eV, 33% of their mean size (0.12 eV without RPBE)", "signs": "agree"}, "rates": {"about": "By transition-state theory, at kT/h over the highest in free energy of the top and the two sides, with no tunnelling, diffusion or count of equivalent paths. Where two fragments meet, a constant is per site, and is to be multiplied by both coverages. The adsorbate's atoms vibrate harmonically on a rigid slab, with imaginary modes and those under 50 cm⁻¹ raised to that, which understates the entropy of what is loosely bound.", "°C": [200, 300, 400], "forward": {"rev-vdW-DF2_zero_point_change_to_the_top_eV": -0.03, "rev-vdW-DF2_prefactor_over_the_top_at_300_°C_per_s": "9.1e+12", "log10_rate_constant_per_s": {"rev-vdW-DF2": [6.4, 7.6, 8.4], "r²SCAN+rVV10": [5.1, 6.5, 7.5], "optB88-vdW": [6.6, 7.8, 8.6], "RPBE": [6.5, 7.7, 8.5], "range": [1.5, 1.3, 1.1], "range_without_RPBE": [1.5, 1.3, 1.1]}}, "backward": {"rev-vdW-DF2_zero_point_change_to_the_top_eV": -0.05, "rev-vdW-DF2_prefactor_over_the_top_at_300_°C_per_s": "1.3e+13", "log10_rate_constant_per_s": {"rev-vdW-DF2": [2.2, 4.2, 5.5], "r²SCAN+rVV10": [2.2, 4.2, 5.5], "optB88-vdW": [2.4, 4.3, 5.7], "RPBE": [3.6, 5.3, 6.5], "range": [1.4, 1.1, 1.0], "range_without_RPBE": [0.2, 0.1, 0.2]}}}, "in_rev-vdW-DF2": {"apart": {"cyclo[C(CH3)(SiCl)CHCHCHCH]*": "Si to 2 Hf and 1 Si; Cl to 1 Hf; C to 1 Hf (×2)", "(MeCp)*": "C to 1 Hf (×5)", "SiCl*": "Si to 2 Hf and 1 Si; Cl to 1 Hf"}, "along_the_path": {"before": {"eV_against_the_top_on_the_structures_mesh": -0.64, "parting_C5–Si6_Å": 1.98, "bonded": "Si to 2 Hf and 1 Si; Cl to 1 Hf; C to 1 Hf (×2)"}, "top": {"eV_against_the_top_on_the_structures_mesh": 0.0, "parting_C5–Si6_Å": 2.9, "bonded": "Si to 2 Hf and 1 Si; Cl to 1 Hf; C to 1 Hf (×2)"}, "after": {"eV_against_the_top_on_the_structures_mesh": -0.68, "parting_C5–Si6_Å": 3.65, "bonded": "C to 1 Hf (×5); Si to 2 Hf and 1 Si; Cl to 1 Hf"}}, "at_the_top": {"bonds_to_the_slab_Å": {"Si6–Si(s)": [2.33], "Si6–Hf(s)": [2.6, 3.0], "Cl7–Hf(s)": [2.6], "C8–Hf(s)": [2.63], "C10–Hf(s)": [2.47]}, "own_bonds_Å": {"C1–C5": 1.5, "Si6–Cl7": 2.3, "C5–C8": 1.43, "C8–C10": 1.43, "C10–C12": 1.43, "C5–C14": 1.42, "C12–C14": 1.41}, "bader_charge_e": -0.87, "bader_charges_e": {"C1": 0.03, "C5": -0.06, "Si6": 0.28, "Cl7": -0.69, "C8": -0.2, "C10": -0.24, "C12": -0.08, "C14": -0.07}, "work_function_eV": {"clean": 4.4, "with_it": 4.28}, "d_band_centre_of_the_bonded_atoms_when_clean_eV": 1.4, "largest_move_of_a_slab_atom_Å": 0.4, "wavenumbers_cm-1": "56i 27 57 73 95 101 121 152 170 206 227 260 290 319 328 574 591 621 708 729 772 821 847 914 955 996 1015 1035 1043 1212 1229 1312 1348 1358 1390 1421 1437 1456 2925 2973 3011 3092 3103 3118 3122", "structure_Å": "C1 0.00 0.00 3.94; H2 -0.59 -0.31 4.82; H3 0.16 -0.90 3.32; H4 0.98 0.35 4.30; C5 -0.74 1.07 3.20; Si6 1.56 1.19 1.45; Cl7 3.36 2.37 2.26; C8 -1.97 0.85 2.51; H9 -2.52 -0.08 2.54; C10 -2.52 2.13 2.19; H11 -3.56 2.34 1.93; C12 -1.57 3.12 2.60; H13 -1.69 4.20 2.47; C14 -0.51 2.47 3.24; H15 0.36 2.95 3.69; Hf(s) 1.42 0.01 -0.87; Hf(s) 3.54 2.59 -0.32; Si(s) 0.71 2.68 -0.12; Hf(s) -1.67 1.44 -0.03"}}, "run_times": ["a search for a fragment's poses with the learned potential PET-MAD (63 atoms): 442 s on 16 vCPUs (Intel Xeon).", "a search for a step's saddles with the learned potential PET-MAD (63 atoms): 1,463 s on 16 vCPUs (AMD EPYC).", "rev-vdW-DF2 search for a saddle and its ends in our DFT code, with the learned potential PET-MAD choosing the steps, 2 runs (63 atoms): 389 to 1,793 s each on 16 vCPUs (AMD EPYC, Intel Xeon).", "rev-vdW-DF2 relaxation of a slab in our DFT code (48 atoms): 69 s on 16 vCPUs (Intel Xeon).", "rev-vdW-DF2 single point on a slab in our DFT code, with a search for lower electronic states, 3 runs (48 to 63 atoms): 46 to 224 s each on 16 vCPUs (AMD EPYC).", "r²SCAN+rVV10 single point on a slab in our DFT code, with a search for lower electronic states, 2 runs (48 to 63 atoms): 94 to 119 s each on 16 vCPUs (AMD EPYC).", "optB88-vdW single point on a slab in our DFT code, with a search for lower electronic states, 2 runs (48 to 63 atoms): 46 to 55 s each on 16 vCPUs (AMD EPYC, Intel Xeon).", "RPBE single point on a slab in our DFT code, with a search for lower electronic states, 2 runs (48 to 63 atoms): 33 to 79 s each on 16 vCPUs (AMD EPYC, Intel Xeon).", "searches for saddles and their ends with a learned potential, and not DFT (63 atoms): 27 s on one shared H100.", "rev-vdW-DF2 force constants of an adsorbate by finite differences in our DFT code, 3 runs (63 atoms): 505 to 1,291 s each on 16 vCPUs (Intel Xeon)."]}